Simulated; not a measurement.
{"formula": "Hf4GaC2S", "space_group": "P-6m2", "property": "orbital make-up of the electronic states", "method": {"name": "r²SCAN, with Löwdin's projections of the states", "program": "our DFT code", "known_error": "In our tests on 61 crystals, our DFT code and VASP agreed within 0.05 eV on a centre and 1 point on a share nine times in ten, but another choice of orbitals often changes a share by 10 to 60% of itself, and typically moves a centre by 0.1 eV, or by 0.3 for an early metal's d and 0.7 for a metal's p."}, "notes": ["Our DFT code projects the states on free atoms' orbitals, made orthogonal by Löwdin's method, and our own script averages over energy, so counts and shares are approximate.", "A shell's centre is the mean energy of the middle 80% of its filled states, over all its element's atoms, and its marks are the means around their 10% and 90% points. Its count includes its share of the bonds, so a formally empty shell has one too.", "Energies are from the Fermi level, and states are counted down to −17 eV. A shell may have gaps between its marks, so its centre is a mean and needn't be a level. Weight in a distant band can pull a mark far out, and the centre too.", "Densities of states are of both spins, and are converged to about 5%, except beside narrow peaks and in dips. Those at the Fermi level are averaged over about 0.1 eV, so beside a steep edge they take in its tail.", "The rest of the states lies in shells that aren't named, such as most elements' outer s, or in no orbital, as between the atoms. Most metals' empty p shells aren't projected on, so their neighbours' counts and shares take in part of that weight.", "These states are calculated without spin–orbit coupling, which would split Hf 5d."], "structure": {"cell": {"a": 3.33, "c": 12.949}, "sites": [["Hf", "2g", 0, 0, 0.3597], ["Hf", "2h", "1/3", "2/3", 0.171], ["Ga", "1a", 0, 0, 0], ["C", "2i", "2/3", "1/3", 0.2659], ["S", "1d", "1/3", "2/3", 0.5]], "relaxed_in": "r²SCAN", "starting_structure": "a calculated one from the Open Quantum Materials Database"}, "values": {"filled_shells": {"Hf 5d": {"electrons_per_atom": 2.9, "centre_eV": -3.47, "lower_mark_eV": null, "upper_mark_eV": -0.6}, "Ga 4s": {"electrons_per_atom": 1.2, "centre_eV": -5.95, "lower_mark_eV": -8.1, "upper_mark_eV": -3.2}, "Ga 4p": {"electrons_per_atom": 2.2, "centre_eV": -2.18, "lower_mark_eV": -6.4, "upper_mark_eV": -0.8}, "C 2p": {"electrons_per_atom": 3.3, "centre_eV": -3.74, "lower_mark_eV": -5.4, "upper_mark_eV": -2.6}, "S 3p": {"electrons_per_atom": 4.6, "centre_eV": -5.46, "lower_mark_eV": -7.2, "upper_mark_eV": -3.2}}, "states_at_the_fermi_level_per_eV_per_atom": 0.19, "mean_states_per_eV_per_atom_in_ranges_from_the_fermi_level": {"−1.5 to 0 eV": 0.36, "−0.3 to 0 eV": 0.26, "0 to 0.3 eV": 0.18, "0 to 1.5 eV": 0.29}, "shares_at_the_fermi_level_percent": {"Hf 5d": 81, "Ga 4p": 8, "C 2p": 3, "S 3p": 1, "Ga 4s": 1, "the rest": 5}, "states_at_the_fermi_level_per_eV_per_atom_of_its_element": {"Hf 5d": 0.31, "Ga 4s": 0.02, "Ga 4p": 0.12, "C 2p": 0.025, "S 3p": 0.021}}, "ground_state": {"method": "r²SCAN", "program": "our DFT code", "energy_above_hull_meV_per_atom": 10, "magnetic_order": "none"}, "notes_on_the_results": {"notes": ["Part of Hf 5d lies far down, among the s bands, which pull its lower mark down to −9.4 eV, so that isn't given as a value.", "Within 1.5 eV of the Fermi level the density of states, per eV and atom and averaged over about 0.1 eV, is highest (0.90) at the lower end of that range. Within 1.5 eV of the Fermi level it is lowest (0.17) at +0.25 eV."]}, "run_times": {"this_property": ["Our DFT code, r²SCAN single point with density of states (8 atoms, 432 k-points, 2,645-point k-mesh for the density of states): 1.9 min on 4 vCPUs (Intel Xeon)."]}}